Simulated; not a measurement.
{"formula": "Lu", "space_group": "P6_3/mmc", "property": "relaxed structure and ground state", "method": {"name": "AM05", "program": "VASP 6.6.1", "in_general": "The crystal is relaxed with density functional theory in VASP, a plane-wave PAW code, using AM05, a GGA functional, with spin. DFT starts from a learned potential's guess (PET-MAD or PET-OMat) where that lies near the starting structure, and from the starting structure too where the guess goes far. A few collinear magnetic orders are tried wherever a moment survives, and the relaxation keeps the starting symmetry unless such an order lowers it. All this is at 0 K, for perfectly ordered crystals, without zero-point energy, spin–orbit coupling, a Hubbard U or long-range dispersion forces. VASP gives the energies, forces and stresses, and our own optimiser moves the atoms and the cell, with the stress corrected for the finite cutoff."}, "structure": {"cell": {"a": 3.459, "c": 5.38}, "sites": [["Lu", "2c", "1/3", "2/3", 0.25]], "relaxed_in": "AM05", "starting_structure": "a measured one from the Crystallography Open Database", "before_relaxation": {"space_group": "P6_3/mmc", "cell": {"a": 3.51, "c": 5.567}, "sites": [["Lu", "2c", "1/3", "2/3", 0.25]]}}, "values": {"volume_Å3_per_atom": 27.87, "density_g_per_cm3": 10.42, "formation_energy_eV_per_atom": 0.0, "band_gap_eV": 0.0, "magnetic_order": "none"}, "measured": ["Measured at an unlisted temperature: a = 3.510 Å and c = 5.567 Å (Harris and Raynor, Journal of the Less-Common Metals 17, 336, 1969; COD 1538083). The relaxed volume is 6.2% smaller."], "notes_on_the_results": {"notes": ["Relaxed Lu: space group P6_3/mmc, 2 atoms in the primitive cell, 27.87 Å³ per atom, 10.42 g/cm³", "Neighbours: Lu has 12 Lu (6 at 3.35 and 6 at 3.46 Å) [anticuboctahedron].", "Formation energy: 0.000 eV per atom, from hcp Lu (space group P6_3/mmc).", "Magnetism: no moments. No lower state came from starting with parallel or opposed spins.", "Band gap (AM05): none, so it is a metal. The density of states at the Fermi level, averaged over about 0.1 eV, is 1.61 per eV per atom."]}, "run_times": {"this_calculation": ["VASP, AM05 single point, 7 runs (light settings): from 15 s (2 atoms, 1,008 k-points) to 68 s (4 atoms, 504 k-points, spin-polarised) on 16 vCPUs, summing to 3.7 min.", "The learned potential PET-OMat, finite-difference Hessian to precondition DFT's relaxation, 2 runs (2 atoms): 9 to 13 s each on 4 vCPUs (Intel Xeon).", "VASP, AM05 relaxation, 2 runs (2 atoms): 56 s (1,152 k-points, 4 steps) and 57 s (2,250 k-points, 3 steps) on 16 vCPUs.", "VASP, AM05 single point with band energies (2 atoms, 968 k-points, bands at 174 k-points): 22 s on 16 vCPUs (Intel Xeon).", "Together these used 97 vCPU-minutes."]}}